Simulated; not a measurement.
{"film": "amorphous In–Ga–Zn oxide (In:Ga:Zn = 5:1:3)", "defect": "an oxygen vacancy", "method": "Plane-wave PAW DFT in VASP 6.6.1, with the potentials In_d, Ga_d_GW, Zn, O and H, at 450 eV, in a periodic amorphous cell of about 72 metal atoms, made self-consistent at the one k-point (¼, ¼, ¼). Each run begins with a rough one in PBEsol, which in a charged cell gives a BRMIX warning, as it starts from neutral atoms. Every run is a single point at a structure that r²SCAN relaxed in our DFT code, in a cell that a learned potential had quenched. A defect's structure is a minimum from a search about one site. It needn't be the lowest there, nor its charge the stable one. The cell has one defect for about 100 O, and a uniform background cancels any charge. Its O are matched to the perfect film's by the least movement, which also names any vacant site, and a distance from the defect is from the nearest of that site and its H. The O K edge is the absorption of X-rays by one O's 1s electron, in the dipole approximation, as the mean of three polarisations. The cell is made self-consistent, without spin, with a whole 1s electron or half of one taken from that O and from the cell, in the meta-GGA r²SCAN or LAK. With that density held, the empty levels are found at four special k-points. A line's energy is its level, plus the cost in total energy of the whole hole in the same functional, plus one constant for each method, which puts crystalline ZnO's highest peak at 537.6 eV, the median of seven published spectra, which span 1.1 eV. Lines are Gaussians, 1 eV wide at half height, and there are no vibrations or excitations of a second electron. Everything is for 528 to 548 eV. The edge is where the cross-section first reaches 0.25 Mb, the mean energy is weighted by it, and a peak is a maximum that stands out by 3% of the highest. An initial-state shift is the depth of r²SCAN's 1s level with no hole, less the mean in the perfect cell. For that, the levels of the half of the atoms that lie furthest from the defect are aligned with the perfect cell's. The O is the hydroxyl's, or at a vacancy the one within 4 Å whose level the vacancy changes most, up or down. It's compared with the O at the same site of the perfect film. A film's spectrum would be the mean over all its O. The initial-state shifts aren't corrected for the charged defect's periodic images or background. In, Ga and Zn count as bonded to O within 2.65, 2.35 and 2.5 Å, and to H within 2.45, 2.2 and 2.25, and H to O within 1.3.", "film's_making": "The film is modelled by 6 cubic, periodic and stoichiometric cells of 168 atoms, with no surface and no hydrogen of their own. A learned potential cooled each from a melt, at 10 K/ps from 1,900 to 700 K, at no pressure. 2 more of this film's cells were dropped for beginning to crystallise. r²SCAN relaxed the cells to zero pressure, though a cube keeps a shear stress of about 1 GPa, and aged them: it put a vacancy (neutral, and +2) or a proton at each O, or a hydride beside each metal atom, relaxed, undid that and relaxed again, and kept any form that was over 0.04 eV lower with no O–O or metal–metal bond. A wider search can still find lower ones. A sputtered or ALD film isn't made so, and its structure may differ.", "known_errors": "At three sites in r²SCAN with a whole hole, a 3×3×3 mesh in place of the four k-points changed the cross-section by 1% on average, and moved the edge and peaks by at most 0.1 eV, though a faint peak can come or go. No larger cell was tried, and no second code has repeated a spectrum.", "lab_check": "Six measured peaks of crystalline β-Ga₂O₃, In₂O₃ and Mg(OH)₂ were compared with our nearest ones. On the scale that we had fixed beforehand, from the highest peaks of ZnO and MgO, r²SCAN's with a whole hole were 1.0 eV off on average, or 30% of the peaks' spacing, which misses our bar of 15%. That matched different peaks of MgO, so after seeing the spectra we set the scale here on ZnO alone. On it the miss is 0.5 eV (15%) with a whole hole in either functional, which is no fresh test. Half a hole does as well on the oxides, but gives no separate first peak in the hydroxide. The heights weren't checked, and we found no measured spectrum of a film like these or of a defect.", "series": "O K edges: oxygen vacancies in amorphous In–Ga–Zn oxide (In:Ga:Zn = 5:1:3)", "cell": {"name": "cell 4, site 101", "atoms_with_no_defect": "In40 Ga8 Zn24 O96", "side_Å": 13.02, "film's_density_g/cm³": 6.31}, "charge": "+2", "metals_about_the_vacant_site_in_the_perfect_film": "In2Zn", "atoms_within_4_Å_of_the_defect_or_described_below,_by_their_numbers_in_this_cell,_xyz_in_Å": "the vacant site: 0.00 0.00 0.00; Zn 62: -0.21 -1.53 1.34; O 113: 0.63 1.56 -1.56; O 85: -0.98 -2.08 -0.39; In 21: -1.23 1.91 -0.73; In 26: 2.05 0.03 -1.38; O 93: 0.95 -0.22 2.31; O 141: -2.72 0.62 0.12; O 120: 2.42 -1.51 0.02; O 163: 2.92 1.34 0.03; O 116: -1.59 -1.05 2.72; O 94: 1.33 -1.13 -2.92; In 29: -2.91 -1.49 -1.03; In 8: -0.55 0.84 3.35; In 38: 3.05 -0.04 1.80; O 81: -1.22 3.42 0.70; Zn 59: -3.19 -0.46 1.89; O 146: -1.82 1.77 -2.76; O 145: 0.29 -3.43 1.68; Zn 60: 0.10 1.79 -3.46; Ga 45: -0.14 -2.14 -3.28; O 151: -1.87 -1.66 -3.03", "O": "atom 93", "is": "the most changed O within 4 Å", "neighbours_(and_how_many_O_each_metal_has)": "Zn at 2.01 Å (4 O), In at 2.11 Å (5 O), In at 2.17 Å (7 O), In at 2.30 Å (6 O)", "from_the_defect_Å": 2.51, "in_the_perfect_film": "In at 2.10 Å (5 O), In at 2.12 Å (6 O), Zn at 2.13 Å (5 O), In at 2.14 Å (6 O)", "moved_from_there_Å": 0.29, "initial-state_shift_in_r²SCAN_eV": 0.49, "of_which_the_change_from_the_perfect_film_eV": 0.38, "absorption_in_the_perfect_film": {"cross-section_in_Mb_at_every_0.5_eV_from_528_eV": {"r²SCAN, whole hole": "0.00 0.00 0.00 0.00 0.01 0.03 0.10 0.22 0.42 0.61 0.77 0.98 1.09 0.83 0.61 0.56 0.60 0.63 0.60 0.63 0.72 0.74 0.74 0.79 0.83 0.74 0.58 0.48 0.40 0.32 0.29 0.30 0.28 0.25 0.26 0.26 0.26 0.27 0.30 0.34 0.37", "r²SCAN, half a hole": "0.00 0.00 0.00 0.01 0.02 0.07 0.15 0.28 0.45 0.58 0.74 1.02 1.20 0.99 0.71 0.65 0.68 0.67 0.68 0.77 0.84 0.83 0.88 1.00 1.05 0.94 0.79 0.67 0.52 0.42 0.41 0.37 0.33 0.31 0.30 0.29 0.29 0.32 0.36 0.38 0.39", "LAK, whole hole": "0.00 0.00 0.00 0.00 0.01 0.05 0.12 0.25 0.44 0.59 0.72 0.94 1.06 0.82 0.61 0.58 0.60 0.60 0.58 0.61 0.68 0.71 0.71 0.76 0.78 0.70 0.56 0.47 0.39 0.31 0.28 0.30 0.27 0.25 0.25 0.25 0.25 0.27 0.30 0.35 0.37"}, "peaks_in_eV_(and_Mb)": {"r²SCAN, whole hole": "533.9 (1.10), 539.9 (0.83)", "r²SCAN, half a hole": "534.0 (1.20), 539.9 (1.05)", "LAK, whole hole": "533.9 (1.06), 539.9 (0.79)"}, "edge_eV": {"r²SCAN, whole hole": 531.58, "r²SCAN, half a hole": 531.39, "LAK, whole hole": 531.49}, "mean_energy_eV": {"r²SCAN, whole hole": 538.25, "r²SCAN, half a hole": 538.43, "LAK, whole hole": 538.23}}, "absorption_with_the_defect": {"cross-section_in_Mb_at_every_0.5_eV_from_528_eV": {"r²SCAN, whole hole": "0.00 0.00 0.00 0.00 0.00 0.03 0.09 0.21 0.44 0.67 0.83 1.08 1.24 1.05 0.76 0.59 0.51 0.52 0.55 0.60 0.63 0.67 0.69 0.70 0.61 0.53 0.50 0.45 0.40 0.36 0.30 0.28 0.32 0.34 0.35 0.35 0.33 0.30 0.27 0.29 0.32", "r²SCAN, half a hole": "0.00 0.00 0.00 0.00 0.02 0.06 0.14 0.29 0.47 0.64 0.83 1.11 1.30 1.19 0.93 0.72 0.64 0.64 0.68 0.72 0.78 0.83 0.88 0.84 0.74 0.71 0.64 0.56 0.50 0.41 0.36 0.40 0.40 0.40 0.40 0.40 0.37 0.32 0.32 0.34 0.38", "LAK, whole hole": "0.00 0.00 0.00 0.00 0.01 0.05 0.12 0.25 0.47 0.66 0.80 1.05 1.20 1.01 0.73 0.58 0.51 0.50 0.53 0.57 0.60 0.64 0.66 0.67 0.59 0.50 0.48 0.44 0.39 0.35 0.29 0.28 0.32 0.33 0.34 0.34 0.32 0.29 0.27 0.29 0.33"}, "peaks_in_eV_(and_Mb)": {"r²SCAN, whole hole": "534.0 (1.24), 539.3 (0.70), 545.2 (0.35)", "r²SCAN, half a hole": "534.0 (1.30), 539.1 (0.88), 545.0 (0.40)", "LAK, whole hole": "534.0 (1.20), 539.4 (0.67), 545.2 (0.34)"}, "edge_eV": {"r²SCAN, whole hole": 531.6, "r²SCAN, half a hole": 531.38, "LAK, whole hole": 531.49}, "mean_energy_eV": {"r²SCAN, whole hole": 538.16, "r²SCAN, half a hole": 538.28, "LAK, whole hole": 538.11}}, "change_from_the_perfect_film_eV": {"edge": {"r²SCAN, whole hole": 0.02, "r²SCAN, half a hole": -0.01, "LAK, whole hole": 0.0}, "mean energy": {"r²SCAN, whole hole": -0.09, "r²SCAN, half a hole": -0.15, "LAK, whole hole": -0.13}}, "run_times": ["r²SCAN ground state, with core levels and field gradients, in VASP, 2 runs (167 to 168 atoms): 618 to 646 s each on 16 vCPUs (AMD EPYC).", "r²SCAN single point with a core hole, and its absorption at that density, in VASP, 2 runs (167 to 168 atoms): 1,299 to 2,183 s each on 16 vCPUs (AMD EPYC, Intel Xeon).", "r²SCAN single point with half a core hole, and its absorption at that density, in VASP, 2 runs (167 to 168 atoms): 1,912 to 2,254 s each on 16 vCPUs (AMD EPYC).", "LAK single point with a core hole, and its absorption at that density, in VASP, 2 runs (167 to 168 atoms): 2,435 to 2,873 s each on 16 vCPUs (AMD EPYC).", "LAK ground state, with core levels and field gradients, in VASP, 2 runs (167 to 168 atoms): 759 to 1,178 s each on 16 vCPUs (AMD EPYC)."]}